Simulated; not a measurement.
{"formula": "Co3NbO8", "space_group": "P1", "property": "effective masses", "method": {"name": "r²SCAN+U without spin–orbit coupling or phonons, as the bare bands' conductivity masses, averaged over each edge's carriers at 300 K", "program": "The DFT code and BoltzTraP2 26.3.1"}, "notes": ["A carrier's mass is the harmonic mean over directions.", "The distance to the next band is the least at one k-point, among the states within 0.1 eV of the edge.", "A density-of-states mass is that of one band with both spins which would hold as many carriers.", "The moments are held in their order, which a real crystal may have lost at 300 K. Another order, even of nearly the same energy, can halve or double a heavy mass.", "Values are capped at 50 mₑ. A heavier mass is only rough, and the interpolation's noise can make it far too light.", "These masses can depend strongly on the U, and with the same U two codes differed by a quarter in one of our tests. Real carriers in such a crystal may hop as small polarons, which are left out.", "Coordinates of k are in the reciprocal axes of the conventional cell.", "The remaining notes are on the crystal's structure and ground state.", "In our tests on oxides, the gap in r²SCAN with a U missed measured ones by 0.5 eV on average, and was about as often too wide as too narrow.", "r²SCAN+U can choose the wrong magnetic order, or give one to a crystal that really has none."], "caution": "Some of these results are doubtful; see the notes after them.", "structure": {"cell": {"a": 5.637, "b": 5.635, "c": 9.093, "alpha": 90.38, "beta": 89.98, "gamma": 120.25}, "sites": [["Co", "1a", 0, 0, 0], ["Co", "1a", -0.0007, 0.5043, 0.9988], ["Co", "1a", 0.1626, 0.3364, 0.4979], ["Co", "1a", 0.4941, 0.0007, 0.9998], ["Co", "1a", 0.6573, 0.8304, 0.5005], ["Co", "1a", 0.6573, 0.3355, 0.5002], ["Nb", "1a", 0.1593, 0.8422, 0.7169], ["Nb", "1a", 0.4997, 0.5103, 0.2168], ["O", "1a", 0.1619, 0.3338, 0.1143], ["O", "1a", 0.1612, 0.8297, 0.1038], ["O", "1a", 0.3173, 0.6877, 0.8854], ["O", "1a", 0.3197, 0.1327, 0.8848], ["O", "1a", 0.3401, 0.6439, 0.3811], ["O", "1a", 0.3456, 0.1996, 0.3853], ["O", "1a", 0.5005, 1.0084, 0.6128], ["O", "1a", 0.4859, 0.4981, 0.6038], ["O", "1a", 0.6652, 0.845, 0.1133], ["O", "1a", 0.6635, 0.327, 0.1129], ["O", "1a", 0.7916, 0.6429, 0.3854], ["O", "1a", 0.8314, 0.1685, 0.4009], ["O", "1a", 0.8346, 0.1729, 0.9006], ["O", "1a", 0.8659, 0.6791, 0.8817], ["O", "1a", 0.9887, 0.4963, 0.6118], ["O", "1a", 0.9916, 1.0068, 0.6158]], "relaxed_in": "r²SCAN+U (U = 2.3 eV on Co)", "starting_structure": "a calculated one from the Materials Project"}, "values": {"electron_mass_mₑ": 8.1, "electron_masses_by_direction_mₑ": {"at 4° from a": 3.9, "at 3° from the normal to the ac plane": 10, "at 3° from c": "over 50"}, "electron_density_of_states_mass_mₑ": 6.9, "effective_density_of_conduction_states_at_300_K_per_cm3": 4.5e+20, "conduction_bottom_at": "zone-boundary point k = (0, 0.5, −0.5)", "distance_to_the_next_conduction_band_of_its_spin_eV": 0.05, "distance_to_the_conduction_bottom_of_the_other_spin_eV": 0.03, "hole_mass_mₑ": 6.0, "hole_masses_by_direction_mₑ": {"at 10° from a": 3.9, "at 10° from the normal to the ac plane": 6.4, "at 11° from c": 11}, "hole_density_of_states_mass_mₑ": 7.8, "effective_density_of_valence_states_at_300_K_per_cm3": 5.5e+20, "valence_top_at": "near k = (−0.61, 0.36, 0.13)", "distance_to_the_next_valence_band_of_its_spin_eV": 0.0, "distance_to_the_valence_top_of_the_other_spin_eV": 0.01}, "ground_state": {"method": "r²SCAN+U", "program": "dft", "energy_above_hull_meV_per_atom": 164, "magnetic_order": "ferrimagnetic"}, "notes_on_the_results": {"notes": ["Electrons, whose edge lies at the zone-boundary point k = (0, 0.5, −0.5): 3.92 mₑ at 4° from a, 10.1 at 3° from the normal to the ac plane and 54 at 3° from c, with a harmonic mean of 8.06. Their density-of-states mass, that of one band with both spins which would hold as many carriers as all their valleys do, is 6.85 mₑ. At the edge's own wavevector, the next band of its spin lies 0.29 eV higher. Among the states within 0.1 eV of the edge, that vertical distance falls to about 0.05 eV. The other spin's edge lies about 0.03 eV higher.", "HSE06 puts the valence top at zone-boundary point k = (0.5, −0.5, 0), so the holes' masses may differ from these.", "The gap of these bands, 1.31 eV, is well under HSE06's, 2.26, but HSE06 can overstate the gaps of such compounds, so either may be the nearer.", "The remaining notes are on the crystal's structure and ground state.", "The crystal's structure is within 0.1 Å of space group Cc.", "Its opposed Co moments are equal, as in an antiferromagnet, and it counts as ferrimagnetic only because no symmetry relates their sites."], "on_the_method": {"known_error": "We have no test on magnets or on bands as narrow as its electrons' and holes', whose masses depend strongly on the functional and the U, and whose real carriers often hop as small polarons."}}, "run_times": {"this_property": ["r²SCAN+U single point with band energies, 5 runs (24 atoms, 168 k-points, spin-polarised): from 68 s (bands at 1 k-point) to 5.0 min (bands at 320 k-points) on 16 vCPUs (Intel Xeon), summing to 18 min.", "BoltzTraP2, band interpolation and Boltzmann transport (24 atoms, 22 bands, 402 irreducible k-points): 9 s on 4 vCPUs (AMD EPYC).", "Together these used 4.8 vCPU-hours."]}}